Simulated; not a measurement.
{"formula": "ZnSnSb2", "space_group": "I-42d", "property": "relaxed structure and ground state", "method": {"name": "RPBE", "program": "dft", "in_general": "The crystal is relaxed with density functional theory in a plane-wave PAW code, using RPBE, a GGA functional, with spin. DFT starts from a learned potential's guess (PET-MAD or PET-OMat) where that lies near the starting structure, and from the starting structure too where the guess goes far. A few collinear magnetic orders are tried wherever a moment survives, and the relaxation keeps the starting symmetry unless such an order lowers it. All this is at 0 K, for perfectly ordered crystals, without zero-point energy, spin–orbit coupling, a Hubbard U or long-range dispersion forces."}, "values": {"volume_Å3_per_atom": 33.91, "density_g_per_cm3": 5.24, "formation_energy_eV_per_atom": -0.091, "band_gap_eV": 0.0, "magnetic_order": "none"}, "structure": {"cell": {"a": 6.464, "c": 12.984}, "sites": [["Zn", "4a", 0, 0, 0], ["Sn", "4b", 0, 0, 0.5], ["Sb", "8d", 0.2257, 0.25, 0.125]], "relaxed_in": "RPBE", "starting_structure": "a calculated one from the Materials Project", "before_relaxation": {"space_group": "I-42d", "cell": {"a": 6.312, "c": 12.686}, "sites": [["Zn", "4a", 0, 0, 0], ["Sn", "4b", 0, 0, 0.5], ["Sb", "8d", 0.2242, 0.25, 0.125]]}}, "notes_on_the_results": {"notes": ["Relaxed ZnSnSb₂: space group I-42d, 8 atoms in the primitive cell, 33.91 Å³ per atom, 5.24 g/cm³", "Neighbours: Zn has 4 Sb at 2.72 Å [tetrahedron]. Sn has 4 Sb at 2.90 Å [tetrahedron]. Sb has 2 Zn at 2.72 Å and 2 Sn at 2.90 Å.", "Formation energy: −0.091 eV per atom, from hcp Zn (space group P6_3/mmc), grey Sn (space group Fd-3m) and rhombohedral Sb (space group R-3m).", "Magnetism: no moments survive from a start with parallel spins.", "Band gap (RPBE): none, or under 0.05 eV, as the valence and conduction bands touch or nearly do. They are at most 0.01 eV apart, and the search goes no further. The density of states at the Fermi level, averaged over about 0.1 eV, is under 0.02 per eV per atom."]}, "run_times": {"this_calculation": ["RPBE single point, 4 runs (8 atoms): from 7 s (147 k-points, light settings) to 22 s (392 k-points) on 4 vCPUs, summing to 51 s.", "RPBE relaxation (8 atoms, 147 k-points, 7 steps): 1.9 min on 4 vCPUs (Intel Xeon).", "RPBE single point with band energies, 3 runs (8 atoms, 200 k-points): from 8 s (bands at 5 k-points) to 28 s (bands at 90 k-points) on 4 vCPUs (AMD EPYC), summing to 46 s.", "RPBE single point with band energies (8 atoms, 200 k-points, bands at 278 k-points): 19 s on 16 vCPUs (AMD EPYC).", "Together these used 19 vCPU-minutes."]}}